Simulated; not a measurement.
{"material": "amorphous SiO₂/largely crystalline HfO₂ with an oxide layer of 50% C and 50% Gd", "family": "dipole layers between amorphous silica and largely crystalline hafnia", "design": {"dopant": "Gd", "codopant": "C", "share": 50}, "added_cations_1e14_per_cm2": {"C": 3.63, "Gd": 3.63}, "method": "Learned potentials made this structure. NEP89 quenched the two films, and PET-MAD relaxed them, and then, with every mass set to 25 u, melted the middle of the stack at 5000 K, held it at 3200 K for 4.5 ps, cooled it to 1400 K in 9 ps and then to 100 K, and relaxed it. r²SCAN in VASP at 420 eV (PAW, Γ point, dipole correction) then relaxed it for up to 12 steps, towards 0.12 eV/Å. Atoms tagged 0 stayed where the potentials put them, and those tagged 2 moved as one body. A threshold shift is the vacuum step of a blank, which is the same stack with a layer of HfO₂, less this stack's. The learned potential is poor for open 4f shells, so it melted Y in place of Gd, and only the DFT relaxation tells the two apart. There Gd is trivalent, with its 4f electrons held in the core, so their levels are left out of the gap. In trials with C alone, no chain of bonds joined the silica to the hafnia in 12 of 16 cells. The shift of such a cell is that of two separate faces with the oxide between them, and not of a bonded gate stack. About half of the carbon was free CO₂. Our DFT code has no PAW file of Eu, Gd or Yb with 4f in the core, so VASP calculated these cells. The undoped ones are our DFT code's.", "check_against_measurements": "This method missed its check: for six elements, differences between mean shifts were 0.32 V off, where 0.25 was allowed and predicting no change gives 0.44. That supports a large change's direction, and not its size. The other quantities are unchecked. No measured shift was compared for C. Measured with Gd alone, in other stacks: about −0.35 V from a cap of unknown dose, though +0.11 V without the gate's silicon overlayer (Caraveo-Frescas et al., Applied Physics Letters, 2012).", "limits": "There is no silicon channel, gate metal or fixed charge, and the layer was put at the interface by hand. The potentials have no explicit long-range electrostatics. PET-MAD's energies favour large dipoles more than r²SCAN's do, so it probably exaggerates differences between layers. The slab's free faces can set its gap. The melt's height is fixed by an assumed volume for each oxide, which the added thickness mostly repeats.", "note": "This is one small glass. Its step scatters from glass to glass by 0.6 to 1.2 V, depending on the layer, so only the mean of many is a prediction. A state's shares are of its weight inside VASP's PAW spheres, and another division would give other shares.", "zero_of_the_shifts": "The blank only adds HfO₂ to HfO₂, which should shift nothing, yet its vacuum step lies 0.26 ± 0.05 V from that of the stack with no layer, for an unknown cause. So the zero of these shifts is unsure by about that much, and those from the blank were mostly more negative than the measured ones.", "threshold_shift_of_all_cells_V": {"mean": -0.53, "standard_error": 0.09, "cells": 125, "mean_from_the_stack_with_no_layer": -0.276}, "r2SCAN": {"vacuum_step_hafnia_less_silica_eV": -0.891, "slab_gap_eV": 4.045, "highest_filled_state_shares": {"O": 0.94, "Si": 0.0, "Hf": 0.06, "Gd": 0.0, "C": 0.0}, "lowest_empty_state_shares": {"O": 0.21, "Si": 0.0, "Hf": 0.79, "Gd": 0.01, "C": 0.0}, "threshold_shift_V": -0.668, "largest_force_left_eV_per_angstrom": 0.215, "dopants": {"C": {"effective_coordination_number": 2.24, "oxygen_bond_angstrom": 1.199, "share_of_its_oxygens_on_Si": 0.0, "share_of_its_oxygens_on_Hf": 0.22}, "Gd": {"effective_coordination_number": 4.78, "oxygen_bond_angstrom": 2.257, "share_of_its_oxygens_on_Si": 0.3, "share_of_its_oxygens_on_Hf": 0.55}}, "Si_O_Si_bridges": 46, "oxygens_on_one_Si": 4, "O_O_bonds": 0}, "structure_from_the_learned_potentials": {"cell_angstrom": [10.5, 10.5, 30.0], "elements": "O O Si O O O O Si Si O O Si O O O Si O O Si Si Si O O Si O O O Si O O Si Si O O O O O Si Si O O O Si Si O O Si O O Si O O O O O O O O O Si O Si Si O O O O Si Si O O Si O Hf O Hf O Hf Hf O O Hf Hf O O O O Hf O O O O O O O Hf O Hf O Hf O Hf O O Hf O O Hf O O O Hf O Hf O O O O O Hf O O O Hf O O O O Hf Hf O Hf Hf Hf O O O Hf O O O O O Hf O Gd Gd C O O O O O O O Gd O Gd O C O O C C O O", "tags": "0111010001010011100100100000110011000100101011101110101000011010111101111122111211212222112221121111121221112222222211111211121212211212222112221111111111111111111111", "positions_angstrom": [[2.293, 9.936, 7.274], [8.099, 0.43, 9.936], [5.362, 7.737, 13.503], [2.78, 5.875, 10.648], [10.026, 10.475, 7.479], [8.766, 5.847, 11.873], [7.614, 9.796, 6.17], [3.198, 8.731, 6.679], [0.568, 2.601, 8.747], [3.951, 1.044, 12.48], [9.346, 1.275, 5.382], [5.409, 0.34, 12.397], [1.461, 1.271, 8.754], [9.196, 4.045, 5.513], [8.654, 2.254, 14.494], [6.283, 6.629, 9.82], [6.576, 6.693, 13.051], [6.15, 9.936, 8.326], [1.002, 10.329, 8.173], [7.74, 2.411, 13.206], [3.392, 6.002, 7.555], [3.493, 7.612, 7.832], [7.233, 3.956, 12.932], [0.441, 7.893, 5.879], [5.853, 1.203, 6.364], [0.282, 7.858, 7.52], [1.754, 5.787, 7.622], [6.083, 5.442, 6.821], [7.766, 7.393, 10.05], [4.892, 7.436, 10.279], [0.398, 6.431, 8.331], [9.341, 2.633, 6.302], [6.484, 1.356, 13.137], [3.599, 3.354, 10.978], [2.081, 8.043, 5.607], [0.166, 2.857, 7.205], [4.703, 9.292, 6.198], [2.948, 4.389, 9.911], [6.062, 10.117, 6.709], [10.09, 9.16, 5.298], [4.144, 3.345, 13.653], [6.029, 2.026, 8.825], [3.467, 7.267, 11.181], [9.2, 10.286, 6.074], [0.805, 9.329, 9.406], [1.502, 3.792, 9.392], [0.726, 9.125, 10.976], [9.614, 5.577, 7.735], [0.067, 0.173, 11.422], [3.337, 2.603, 12.46], [9.845, 2.31, 9.75], [6.267, 6.156, 8.264], [4.011, 7.219, 12.713], [4.55, 5.86, 6.354], [5.701, 0.231, 10.809], [10.116, 6.56, 5.367], [7.469, 5.895, 6.048], [5.995, 3.833, 6.825], [8.076, 2.392, 7.282], [6.511, 0.556, 9.475], [5.568, 9.336, 13.04], [9.087, 5.544, 6.159], [9.332, 1.135, 10.723], [3.85, 4.76, 8.525], [9.959, 8.245, 11.516], [2.214, 8.422, 11.276], [6.386, 5.336, 10.822], [9.192, 6.99, 10.797], [6.465, 2.39, 7.307], [8.823, 1.916, 12.046], [10.476, 6.503, 9.873], [7.21, 5.429, 12.232], [3.921, 7.451, 20.195], [8.51, 1.002, 20.582], [4.647, 0.563, 22.693], [8.139, 1.825, 24.272], [6.306, 4.585, 21.05], [0.512, 7.015, 20.963], [2.143, 10.339, 16.709], [6.385, 2.976, 24.701], [9.124, 7.898, 17.495], [2.325, 7.268, 18.488], [9.885, 4.411, 23.169], [1.552, 6.207, 14.136], [4.646, 5.813, 22.687], [9.892, 0.535, 24.646], [1.135, 0.569, 22.688], [4.641, 7.073, 24.269], [4.624, 0.55, 19.183], [6.228, 2.114, 16.987], [9.894, 8.226, 24.699], [8.142, 8.541, 22.885], [4.644, 8.54, 22.88], [10.221, 1.922, 20.37], [6.98, 1.953, 19.594], [4.64, 1.825, 24.272], [3.42, 1.572, 16.75], [4.539, 5.446, 20.252], [3.043, 5.177, 15.577], [6.41, 0.539, 18.219], [1.769, 3.445, 18.474], [1.136, 1.826, 24.27], [9.126, 7.07, 20.472], [1.136, 3.293, 22.879], [1.138, 7.076, 24.265], [2.919, 9.854, 21.111], [2.931, 4.534, 21.062], [1.146, 3.676, 20.279], [6.395, 0.535, 24.643], [4.639, 3.287, 22.877], [2.888, 5.783, 24.631], [9.892, 9.663, 23.172], [8.134, 5.819, 22.688], [2.887, 4.406, 23.166], [8.136, 3.292, 22.881], [1.13, 5.816, 22.685], [1.756, 2.55, 12.725], [2.319, 1.978, 20.572], [6.518, 9.516, 20.996], [6.543, 3.693, 18.231], [3.817, 5.96, 18.261], [2.889, 8.223, 24.697], [5.914, 8.962, 18.376], [4.676, 9.31, 20.276], [1.265, 5.84, 19.662], [6.39, 5.784, 24.645], [9.938, 4.608, 21.105], [6.389, 8.225, 24.702], [1.188, 0.222, 20.459], [6.394, 9.659, 23.174], [8.147, 0.568, 22.69], [3.239, 2.134, 18.751], [8.084, 5.311, 20.427], [6.388, 4.41, 23.171], [1.724, 0.528, 18.534], [9.886, 2.977, 24.699], [2.889, 0.534, 24.639], [8.14, 7.073, 24.273], [2.888, 2.975, 24.697], [4.69, 3.617, 19.073], [9.83, 9.882, 21.047], [1.141, 8.543, 22.875], [9.885, 5.785, 24.641], [2.892, 9.659, 23.172], [1.347, 0.388, 15.039], [7.873, 8.365, 19.31], [0.22, 1.561, 13.746], [10.353, 8.088, 17.211], [6.609, 6.342, 19.204], [5.245, 7.634, 15.088], [5.855, 4.767, 16.678], [1.233, 8.457, 19.809], [0.284, 9.255, 16.925], [8.257, 10.449, 18.864], [8.876, 9.795, 14.497], [4.602, 3.193, 15.673], [9.02, 5.119, 15.718], [5.381, 6.96, 17.123], [8.336, 4.23, 18.835], [8.084, 9.996, 15.308], [7.261, 10.159, 16.111], [0.332, 3.724, 15.334], [9.899, 4.404, 15.526], [2.302, 5.686, 14.83], [0.684, 7.083, 17.217], [3.152, 8.646, 17.265]]}, "structure_after_r2SCAN": {"cell_angstrom": [10.5, 10.5, 30.0], "elements": "O O Si O O O O Si Si O O Si O O O Si O O Si Si Si O O Si O O O Si O O Si Si O O O O O Si Si O O O Si Si O O Si O O Si O O O O O O O O O Si O Si Si O O O O Si Si O O Si O Hf O Hf O Hf Hf O O Hf Hf O O O O Hf O O O O O O O Hf O Hf O Hf O Hf O O Hf O O Hf O O O Hf O Hf O O O O O Hf O O O Hf O O O O Hf Hf O Hf Hf Hf O O O Hf O O O O O Hf O Gd Gd C O O O O O O O Gd O Gd O C O O C C O O", "tags": "0111010001010011100100100000110011000100101011101110101000011010111101111122111211212222112221121111121221112222222211111211121212211212222112221111111111111111111111", "positions_angstrom": [[2.293, 9.936, 7.274], [8.077, 0.423, 9.904], [5.293, 7.814, 13.464], [2.752, 5.913, 10.596], [10.026, 10.475, 7.479], [8.71, 5.901, 11.873], [7.614, 9.796, 6.17], [3.198, 8.731, 6.679], [0.568, 2.601, 8.747], [3.914, 1.124, 12.418], [9.346, 1.275, 5.382], [5.359, 0.4, 12.364], [1.461, 1.271, 8.754], [9.196, 4.045, 5.513], [8.622, 2.32, 14.432], [6.257, 6.671, 9.806], [6.513, 6.762, 13.047], [6.15, 9.936, 8.326], [1.002, 10.329, 8.173], [7.671, 2.474, 13.172], [3.392, 6.002, 7.555], [3.493, 7.612, 7.832], [7.174, 4.018, 12.916], [0.441, 7.893, 5.879], [5.853, 1.203, 6.364], [0.282, 7.858, 7.52], [1.754, 5.787, 7.622], [6.083, 5.442, 6.821], [7.74, 7.432, 10.028], [4.861, 7.484, 10.24], [0.398, 6.431, 8.331], [9.341, 2.633, 6.302], [6.439, 1.402, 13.092], [3.605, 3.381, 10.919], [2.081, 8.043, 5.607], [0.166, 2.857, 7.205], [4.703, 9.292, 6.198], [2.926, 4.414, 9.888], [6.062, 10.117, 6.709], [10.09, 9.16, 5.298], [4.053, 3.473, 13.575], [6.029, 2.026, 8.825], [3.434, 7.305, 11.139], [9.2, 10.286, 6.074], [0.778, 9.345, 9.405], [1.48, 3.808, 9.382], [0.692, 9.156, 10.975], [9.614, 5.577, 7.735], [0.012, 0.205, 11.403], [3.296, 2.669, 12.399], [9.826, 2.317, 9.724], [6.267, 6.156, 8.264], [3.963, 7.241, 12.67], [4.55, 5.86, 6.354], [5.668, 0.25, 10.785], [10.116, 6.56, 5.367], [7.469, 5.895, 6.048], [5.995, 3.833, 6.825], [8.076, 2.392, 7.282], [6.49, 0.559, 9.468], [5.493, 9.393, 12.978], [9.087, 5.544, 6.159], [9.277, 1.161, 10.696], [3.85, 4.76, 8.525], [9.926, 8.276, 11.505], [2.183, 8.456, 11.252], [6.337, 5.392, 10.819], [9.16, 7.021, 10.788], [6.465, 2.39, 7.307], [8.726, 1.968, 11.978], [10.442, 6.522, 9.866], [7.151, 5.493, 12.235], [3.48, 7.783, 20.006], [8.035, 1.389, 20.456], [4.153, 0.937, 22.539], [7.645, 2.198, 24.118], [5.812, 4.949, 20.898], [0.046, 7.311, 20.822], [1.868, 10.58, 16.638], [5.891, 3.35, 24.547], [8.714, 8.309, 17.268], [1.844, 7.547, 18.368], [9.391, 4.784, 23.016], [1.155, 6.386, 13.652], [4.152, 6.186, 22.534], [9.398, 0.908, 24.492], [0.642, 0.942, 22.535], [4.147, 7.446, 24.116], [4.151, 0.887, 19.078], [5.809, 2.47, 16.898], [9.401, 8.599, 24.545], [7.648, 8.914, 22.732], [4.15, 8.913, 22.727], [9.743, 2.3, 20.212], [6.47, 2.294, 19.513], [4.146, 2.199, 24.118], [3.014, 1.858, 16.683], [4.026, 5.756, 20.132], [2.702, 5.626, 15.23], [5.943, 0.901, 18.117], [1.286, 3.739, 18.334], [0.643, 2.199, 24.117], [8.675, 7.446, 20.377], [0.642, 3.666, 22.726], [0.644, 7.45, 24.112], [2.433, 10.196, 20.965], [2.414, 4.901, 20.92], [0.622, 4.0, 20.117], [5.902, 0.908, 24.49], [4.145, 3.66, 22.724], [2.395, 6.157, 24.478], [9.398, 10.036, 23.019], [7.641, 6.192, 22.535], [2.394, 4.78, 23.013], [7.643, 3.665, 22.728], [0.637, 6.19, 22.532], [1.706, 2.619, 12.612], [1.822, 2.338, 20.46], [6.039, 9.915, 20.868], [6.103, 4.014, 18.198], [3.288, 6.213, 18.158], [2.395, 8.596, 24.544], [5.486, 9.35, 18.286], [4.21, 9.658, 20.153], [0.76, 6.151, 19.485], [5.896, 6.157, 24.491], [9.467, 5.01, 20.979], [5.895, 8.598, 24.549], [0.716, 0.572, 20.323], [5.901, 10.032, 23.021], [7.653, 0.941, 22.537], [2.768, 2.455, 18.672], [7.589, 5.726, 20.328], [5.894, 4.783, 23.018], [1.323, 0.828, 18.437], [9.393, 3.35, 24.545], [2.395, 0.907, 24.486], [7.647, 7.446, 24.12], [2.394, 3.348, 24.543], [4.205, 3.935, 18.961], [9.334, 10.268, 20.885], [0.648, 8.916, 22.722], [9.392, 6.158, 24.488], [2.398, 10.032, 23.018], [1.302, 0.324, 14.825], [7.513, 8.772, 19.142], [0.157, 1.576, 13.611], [9.963, 8.491, 17.035], [6.196, 6.754, 19.113], [5.116, 7.807, 15.034], [5.438, 5.116, 16.677], [0.766, 8.747, 19.68], [-0.069, 9.668, 16.85], [7.808, 10.889, 18.717], [8.51, 9.878, 14.465], [4.164, 3.561, 15.669], [9.124, 4.827, 15.972], [4.924, 7.33, 17.124], [7.878, 4.568, 18.805], [7.705, 10.207, 15.237], [6.863, 10.507, 15.996], [0.443, 3.516, 15.294], [9.998, 4.144, 15.638], [1.939, 6.01, 14.418], [0.281, 7.467, 17.015], [2.825, 8.905, 17.202]]}, "run_times": ["melt and quench of 2 cells with the learned potential PET-MAD, 64 runs (166 atoms): 3,452 to 7,091 s each on 4 vCPUs (AMD EPYC).", "r²SCAN relaxation in VASP, 126 runs (166 atoms): 1,033 to 8,499 s each on 16 vCPUs (AMD EPYC, Intel Xeon).", "HSE06 single point in VASP, 4 runs (166 atoms): 1,476 to 3,916 s each on 16 vCPUs (AMD EPYC)."]}